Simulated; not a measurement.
{"formula": "SrFe2O(BO3)2", "space_group": "R32", "property": "phonon spectrum", "method": {"name": "harmonic phonons by finite displacements in r²SCAN+U", "program": "Our DFT code for the forces and phonopy 4.13 for the interpolation, with our own scripts for the force constants and sums", "known_error": "In our tests of r²SCAN, 11 of 136 crystals with a measured structure had an imaginary mode, and in 7 crystals whose lowest mode was at 20i to 73i cm⁻¹, VASP's lay within 9 cm⁻¹ of it."}, "notes": ["Its magnetic state has less symmetry than its space group, as has any distortion that comes with it, which can split modes, and where it makes two kinds of one named point, the softer is listed.", "The LO–TO splitting is from Born charges and ε∞ found by perturbation theory in our DFT code with PBEsol+U, on the crystal as relaxed in PBEsol+U, with a U of 3.5 eV on Fe, so the longitudinal modes and the highest frequency are less sure than the rest.", "The optical frequencies at Γ are without the shift of the longitudinal modes.", "The zone's boundary is listed only where a wave doubles the cell.", "A negative frequency is an imaginary one.", "Wavevectors q are in the reciprocal axes of the conventional cell.", "The remaining notes are on the crystal's structure and ground state.", "In our tests on oxides, the gap in r²SCAN with a U missed measured ones by 0.5 eV on average, and was about as often too wide as too narrow.", "r²SCAN+U can choose the wrong magnetic order, or give one to a crystal that really has none."], "caution": "Some of these results are doubtful; see the notes after them.", "values": {"has_imaginary_modes": null, "highest_frequency_cm-1": 1357, "optical_frequencies_at_gamma_cm-1": [14, 18, 117, 117, 131, 131, 164, 183, 196, 204, 204, 232, 232, 331, 384, 386, 387, 392, 394, 469, 651, 653, 654, 656, 717, 737, 924, 989, 991, 1229, 1231, 1237, 1239], "highest_longitudinal_frequency_at_gamma_cm-1": 1356, "frequencies_at_zone_boundary_cm-1": {"q = (0, 0, 3/2)": [-1, 4, 55, 55, 97, 98, 117, 121, 148, 149, 186, 187, 195, 203, 239, 239, 333, 386, 387, 392, 393, 431, 470, 652, 653, 654, 655, 734, 743, 963, 990, 993, 1229, 1231, 1238, 1239], "q = (0, 1/2, 1)": [35, 56, 77, 97, 99, 123, 123, 160, 166, 167, 180, 198, 227, 231, 239, 262, 328, 359, 378, 379, 406, 410, 444, 643, 651, 661, 681, 723, 725, 891, 989, 990, 1240, 1255, 1300, 1346], "q = (1/2, 0, 1/2)": [47, 60, 62, 94, 111, 121, 135, 143, 150, 157, 203, 214, 224, 232, 237, 257, 324, 366, 374, 385, 396, 413, 443, 643, 651, 668, 674, 723, 725, 890, 989, 990, 1239, 1252, 1312, 1344]}, "dispersion_cm-1": {"(ζ, 0, 0)": {"ζ = 0": [0, 0, 0, 14, 18, 117, 117, 131, 142, 164, 183, 196, 204, 208, 232, 237, 331, 385, 387, 391, 393, 441, 469, 651, 653, 655, 667, 717, 737, 924, 989, 991, 1230, 1237, 1239, 1355], "ζ = 1/8*": [-5, 25, 36, 51, 66, 108, 117, 133, 139, 170, 183, 188, 210, 211, 234, 238, 331, 383, 385, 390, 396, 437, 464, 652, 653, 654, 668, 718, 736, 918, 988, 991, 1231, 1240, 1250, 1356], "ζ = 3/4*": [47, 64, 72, 84, 98, 115, 128, 130, 146, 153, 165, 192, 216, 224, 243, 251, 325, 377, 381, 389, 403, 421, 453, 647, 653, 659, 670, 726, 731, 913, 986, 990, 1235, 1244, 1292, 1313], "ζ = 3/2": [37, 56, 76, 97, 99, 123, 123, 160, 164, 167, 181, 198, 228, 231, 240, 262, 328, 360, 378, 379, 406, 410, 444, 643, 651, 660, 681, 723, 725, 891, 988, 990, 1238, 1253, 1302, 1349]}, "(ζ, ζ, 0)": {"ζ = 0": [0, 0, 0, 14, 18, 117, 117, 131, 141, 164, 183, 196, 204, 208, 232, 237, 331, 385, 387, 391, 393, 441, 469, 651, 653, 655, 667, 717, 737, 924, 989, 991, 1231, 1237, 1239, 1354], "ζ = 1/24*": [-15, 7, 27, 34, 43, 112, 118, 132, 141, 167, 183, 192, 207, 209, 233, 237, 331, 384, 387, 391, 395, 439, 467, 651, 653, 654, 668, 717, 737, 922, 988, 992, 1232, 1239, 1242, 1355], "ζ = 1/3*": [55, 64, 79, 94, 100, 123, 141, 149, 171, 186, 198, 206, 217, 223, 242, 251, 308, 361, 380, 396, 407, 409, 427, 644, 656, 664, 670, 723, 723, 886, 989, 991, 1261, 1281, 1290, 1325], "ζ = 1/2": [37, 56, 76, 97, 99, 123, 123, 160, 164, 167, 181, 198, 228, 231, 240, 262, 328, 360, 378, 379, 406, 410, 444, 643, 652, 660, 681, 723, 725, 891, 988, 990, 1238, 1253, 1302, 1349]}, "(0, 0, ζ)": {"ζ = 0": [0, 0, 0, 14, 18, 117, 117, 131, 131, 183, 186, 201, 204, 204, 232, 232, 331, 384, 386, 392, 394, 431, 469, 651, 653, 654, 656, 737, 738, 952, 991, 991, 1229, 1231, 1237, 1239], "ζ = 3/4*": [-1, 6, 27, 50, 63, 93, 118, 137, 147, 161, 180, 192, 203, 212, 226, 241, 332, 385, 386, 391, 393, 431, 469, 652, 653, 654, 656, 735, 741, 958, 991, 992, 1229, 1232, 1237, 1239], "ζ = 9/8*": [-2, 5, 42, 60, 88, 92, 109, 142, 142, 154, 176, 194, 200, 203, 234, 242, 333, 385, 387, 391, 393, 431, 470, 652, 653, 654, 655, 735, 743, 961, 991, 992, 1229, 1231, 1238, 1239], "ζ = 3/2": [-1, 4, 55, 55, 97, 98, 117, 121, 148, 149, 186, 187, 195, 203, 239, 239, 333, 386, 387, 392, 393, 431, 470, 652, 653, 654, 655, 734, 743, 963, 990, 993, 1229, 1231, 1238, 1239]}}, "density_of_states": {"bin_width_cm-1": 100, "percent_of_modes": [12, 20, 13, 12, 8, 0, 11, 6, 2, 7, 0, 0, 8, 3], "percent_imaginary": 0.1}, "mean_frequency_cm-1": null, "zero_point_energy_meV_per_atom": null, "vibrational_entropy_J_per_K_mol_atoms": null, "isochoric_heat_capacity_J_per_K_mol_atoms": null}, "structure": {"cell": {"a": 5.028, "c": 24.967}, "sites": [["Sr", "3a", 0, 0, 0], ["Fe", "6c", 0, 0, 0.4289], ["B", "6c", 0, 0, 0.2678], ["O", "3b", 0, 0, 0.5], ["O", "18f", 0.036, 0.7468, 0.2696]], "relaxed_in": "r²SCAN+U (U = 2.5 eV on Fe)", "starting_structure": "a calculated one from the Alexandria database"}, "ground_state": {"method": "r²SCAN+U", "program": "our DFT code", "energy_above_hull_meV_per_atom": 67, "magnetic_order": "antiferromagnetic"}, "notes_on_the_results": {"notes": ["The force constants are from frozen waves at 6 distinct wavevectors, on a superlattice that is at least 10 Å across. One more wave was calculated, where the interpolation was imaginary.", "It isn't settled whether any mode is imaginary. The lowest calculated mode is 1i cm⁻¹ at q = (0, 0, 3/2). That mode's stiffness is within the calculation's noise of zero. It has 43% of its kinetic energy on O, 26% on Fe and 23% on Sr, and moves the atoms mostly perpendicular to c. O moves furthest.", "The sums over the modes don't count as values, since they need every mode to be real, which is in doubt. With every imaginary mode taken as a real one of the same size, the sums over the zone give a mean frequency of 477 cm⁻¹, a zero-point energy of 88.8 meV per atom, and at 298 K an entropy of 19.8 and a heat capacity of 16.7 J/(K·mol of atoms). The lowest gap in the spectrum runs from 263 to 307 cm⁻¹.", "The forces are those of its calculated antiferromagnetic order at 0 K.", "The dispersion's lines are in the reciprocal axes of the conventional cell, and run from Γ up to the wave that doubles the primitive cell. A point with * is interpolated, which is least sure for the lowest branches, and can make a real mode imaginary. At ζ = 0 the longitudinal modes have their shift for that direction. A mode with * that lies below the lowest calculated one may be the interpolation's own error. The moments make some equivalent directions unlike. Each line is only one of those, and its indices don't say which. Here the interpolation may well make the lowest modes too soft.", "The remaining notes are on the crystal's structure and ground state.", "In its magnetic order, a distortion shifts atoms by up to 0.01 Å, which is averaged out in the structure that is given."]}, "run_times": {"this_property": ["Our DFT code, r²SCAN+U single point, 185 runs (spin-polarised): from 12 s (24 atoms, 60 k-points) to 3.2 min (96 atoms, 20 k-points) on 16 vCPUs, summing to 2.4 h.", "Our DFT code, PBEsol+U single point (24 atoms, 24 k-points, spin-polarised): 18 s on 4 vCPUs (AMD EPYC).", "Our DFT code, PBEsol+U single point (24 atoms, 120 k-points, spin-polarised): 21 s on 16 vCPUs (AMD EPYC).", "Our DFT code, PBEsol+U relaxation (24 atoms, 24 k-points, spin-polarised, 5 steps): 12 s on 16 vCPUs (AMD EPYC).", "Our DFT code, PBEsol+U single point with band energies, 2 runs (24 atoms, 120 k-points, spin-polarised): 27 s (bands at 22 k-points) and 32 s (bands at 43 k-points) on 16 vCPUs (AMD EPYC).", "Our DFT code, PBEsol+U DFPT permittivity and Born charges with their ground state (24 atoms, 48 k-points, further k-points of its own for the field's response, spin-polarised): 47 s on 16 vCPUs (Intel Xeon).", "phonopy, phonon spectrum and thermal properties from given force constants (12 atoms): 6 s on 4 vCPUs (AMD EPYC).", "phonopy, phonon density of states from given force constants (12 atoms): 4 s on 4 vCPUs (AMD EPYC).", "phonopy, phonon dispersion from given force constants (12 atoms): 2 s on 4 vCPUs (AMD EPYC).", "Together these used 39 vCPU-hours."]}}